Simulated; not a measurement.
{"what": "the C 1s and Si 2p XPS lines at a defect", "defect": "interstitial H", "place": "5.3 Å into the 4H-SiC from interface 2, 4H-SiC(11-20) under nitrided SiO₂", "stack": "nitrided SiO₂ on 4H-SiC(11-20)", "series": ["XPS lines: interstitial H in a stack of nitrided SiO₂ on 4H-SiC(11-20), by its depth at interface 2, 4H-SiC(11-20) under nitrided SiO₂"], "model": "The clean cell has 251 atoms and is 10.7 × 10.1 Å in the plane. It repeats 15 Å of 4H-SiC and 12 Å of amorphous SiO₂, with no vacuum. In the plane the 4H-SiC has r²SCAN's lattice constant (a = 3.078 Å). The film is one small, fully bonded network of about 2.3 g/cm³, which stands in for the glass. Each face has seven Si–O and one C–Si bonds to the film, with six threefold N atoms in place of C. The cell is one of 48 networks that were annealed by switching bonds under a model of springs, with four H atoms on chosen sorts of site. The learned potential PET-MAD relaxed the lowest, and r²SCAN chose among eight for a low energy, a clean gap, a small field in the channel and a usual density. The cell was aged until 47 anneals and pushes with PET-MAD proposed nothing that r²SCAN put 0.01 eV lower. r²SCAN then relaxed its atoms and its period. A real interface has many local structures, and this is only one.", "method": "XPS binding energies by ΔSCF in VASP 6.6.1, with plane waves to 420 eV and PAW potentials, in the screened hybrid HSE06, the meta-GGA r²SCAN and the GGA PBEsol, each self-consistent. A binding energy is the total energy with one core electron taken from one atom, less the ground state's, with the atoms held. The valence electrons relax about the hole. The hole is spherical and has no spin, and the other core electrons are frozen, so there are no multiplets, spin–orbit splittings, satellites or widths. The structures were relaxed beforehand in our DFT code's HSE06. The runs have the one k-point (¼, ¼, ¼). The electron leaves the cell, and the hole's periodic images are removed by this study's own solution of Komsa and Pasquarello's model, with the layers' calculated optical permittivities. That leaves a lone hole at its nearest interface, with the thick layer on each side going on for ever, and with any layer of under 8.5 Å between them as it is. No layer has free carriers. The defect has the lowest form that a search found near its site, from starts that were built by rule or proposed by learned potentials. It's named as it was built, and its bonds show what it became. Only a few of the added and near atoms have a hole. Most near ones were picked for a bond to an added atom or for the largest change of their potential in our DFT code, so they aren't typical. Each charge has the spin that a search for lower electronic states found in our DFT code, and keeps it with the hole. Of the charges that stayed at the defect, those given are up to three that HSE06 has lowest as the Fermi level crosses the gap of 4H-SiC, with the one at its top, and the neutral one of a bare O vacancy. None under −4 was tried, and those over +4 only for some impurities and added protons. The defect's own images are removed by that model too, with static permittivities, and its cell is lined up with the clean stack at the far atoms. The PAW files are C, H, N, O and Si_GW. VASP's warning from BRMIX comes once, as a charged cell's run starts from neutral atoms' densities, and is harmless there. Where mixing didn't settle, a run went on by direct minimisation, and any error from FEXCP is that first try's.", "known_errors": "Against measurements, this study's HSE06 values (r²SCAN's at metals) were off on average by 0.32 eV (28.4%) in 55 shifts of atoms at interfaces or defects (with the right sign in 50 of the 51 of 0.3 eV or more), 0.33 eV (12.1%) in 16 shifts between layers (with the right sign in 16 of the 16 of 0.3 eV or more) and 0.42 eV (42% of a typical shift of 1 eV) in 38 lines counted from another element's or from a metal's Fermi level. Our marks are 25% with nine right signs in ten for each of the first two groups, and 0.5 eV for the third. By those, the first misses. Without GeO₂'s values, whose miss led us to change Ge's PAW file, the first group was 0.29 eV (26.6%) off, and the first misses. 49 more measured values have no calculated one. A measured peak's assignment to a bonding is itself often inferred, and some were measured on another shell, as Ga's and Ge's 3d. Of the shifts in the first two groups, Si's 36 were 0.20 eV (10.8%) off. As a test of the frozen core, HSE06's shifts between gas molecules were set against all-electron ΔSCF in PySCF: C 1s was, on average over 6 shifts, 0.09 eV (2%) off, mostly too large; Si 2p was, on average over 5 shifts, 0.26 eV (12%) too large. In r²SCAN, a cell of twice the area moved six shifts in three clean stacks by up to 0.04 eV (4% of a shift of 1 eV), and a 4 × 4 mesh of k-points by up to 0.01. A shift between two layers includes this model's interface dipole. Its error can only be judged from the band offsets, which have the functional's own error too. Over this study's defects the size checks average 0.02, 0.03 and 0.07 eV at charges 0, ±1 and ±2 (about 9, 3 and 6% of the initial-state changes), though far-reaching forms have none. At ±3 and ±4, where few have one, the correction for the defect's images averages 0.4 eV (25%). No higher charge has one, so those are the least sure. ", "conventions": "A shift is positive where the binding energy is higher, and counts from a layer's mean line in the clean stack: C 1s and Si 2p from that of the 4H-SiC. A mean line is that of the layer's regular inner atoms, with their mean initial state and the mean screening of up to three of them. A shift's initial-state part is that of the core's Kohn–Sham level in the ground state, and its final-state part is the rest, which comes from how the hole is screened. Each binding energy is calculated as a difference from the same line in a gas, and put on an absolute scale by the measured C 1s at 290.91 eV in CH₄ (as given in Huang, J. Chem. Theory Comput., 20, 7990, 2024) and Si 2p at 107.3 eV in SiH₄ (as given in Ozaki, arXiv:1607.05544, 2016). A shift uses no measured value. The valence edge of 4H-SiC is its bulk's, at the layer's middle in the clean stack, in each functional's own bands, and a crystal's includes spin–orbit coupling. Its distance from this cell's last filled level is our DFT code's, with r²SCAN's for PBEsol. A measurement from the Fermi level is higher by that level's height over the edge. An IAO charge is an atom's charge in our DFT code's intrinsic atomic orbitals, in HSE06, without the hole. Atoms keep their numbers in the clean stack. A depth counts from the plane that divides two layers, which an interface's own atoms can lie on either side of. Both interfaces are 4H-SiC(11-20) under nitrided SiO₂. Added atoms follow the last. A change is an atom's binding energy with the defect, less its own in the clean stack. Places in Å count from the defect's centre, with z across the layers. A size check is what a cell of twice the area, relaxed again, would add to a line's initial-state part, going by the potential at that atom in our DFT code's HSE06. The values don't include it.", "mean_lines_of_the_clean_stack": [{"line": "Si 2p", "layer": "4H-SiC", "inner_atoms": 48, "of_which_a_hole_counts_in_the_mean": 1, "shift_eV": "the zero", "Si 2p binding energy from the valence edge of 4H-SiC, eV": {"HSE06": 99.26, "r²SCAN": 99.61, "PBEsol": 99.83}, "standard_deviation_of_their_initial_state_shifts_in_PBEsol_eV": 0.07, "slope_of_the_layer's_initial_state_shifts_along_z_in_PBEsol_eV_per_nm": 0.0, "part of the line that is screening by the other layers, in the continuum model, eV": 0.04}, {"line": "C 1s", "layer": "4H-SiC", "inner_atoms": 48, "of_which_a_hole_counts_in_the_mean": 1, "shift_eV": "the zero", "C 1s binding energy from the valence edge of 4H-SiC, eV": {"HSE06": 281.51, "r²SCAN": 281.8, "PBEsol": 282.26}, "standard_deviation_of_their_initial_state_shifts_in_PBEsol_eV": 0.06, "slope_of_the_layer's_initial_state_shifts_along_z_in_PBEsol_eV_per_nm": 0.0, "part of the line that is screening by the other layers, in the continuum model, eV": 0.04}, {"line": "Si 2p", "layer": "amorphous SiO₂", "inner_atoms": 16, "of_which_a_hole_counts_in_the_mean": 3, "shift_eV": {"HSE06": 2.8, "r²SCAN": 2.86, "PBEsol": 2.62}, "Si 2p binding energy from the valence edge of 4H-SiC, eV": {"HSE06": 102.06, "r²SCAN": 102.47, "PBEsol": 102.45}, "standard_deviation_of_their_initial_state_shifts_in_PBEsol_eV": 0.14, "slope_of_the_layer's_initial_state_shifts_along_z_in_PBEsol_eV_per_nm": 0.04, "part of the line that is screening by the other layers, in the continuum model, eV": -0.16}], "the_same_atoms_in_the_clean_stack": [{"atom": "C36", "place": "3.8 Å into the 4H-SiC from interface 2", "bonds_angstrom": {"Si57": 1.872, "Si25": 1.873, "Si45": 1.886, "Si35": 1.901}, "iao_charge": -1.08, "C 1s shift, eV": {"HSE06": -0.03, "r²SCAN": -0.03, "PBEsol": -0.04}, "parts_of_PBEsol's_shift_eV": {"initial_state": -0.08, "final_state": 0.04}}, {"atom": "Si71", "place": "6.8 Å into the 4H-SiC from interface 2", "bonds_angstrom": {"C70": 1.883, "C90": 1.887, "C72": 1.893, "C58": 1.894}, "iao_charge": 1.05, "Si 2p shift, eV": {"HSE06": 0.02, "r²SCAN": 0.02, "PBEsol": 0.02}, "parts_of_PBEsol's_shift_eV": {"initial_state": 0.03, "final_state": -0.01}}, {"atom": "Si25", "place": "2.2 Å into the 4H-SiC from interface 2", "bonds_angstrom": {"N4": 1.775, "C18": 1.869, "C36": 1.873, "C26": 1.909}, "iao_charge": 1.17, "Si 2p shift, eV": {"HSE06": 0.4, "r²SCAN": 0.41, "PBEsol": 0.37}, "parts_of_PBEsol's_shift_eV": {"initial_state": 0.2, "final_state": 0.17}}], "with_the_defect": [{"charge": "+1", "net_spin_moment_mu_B": 0, "Fermi levels at which our DFT code's HSE06 has it lowest of the charges that stayed at the defect, in eV over the valence edge of 4H-SiC where that layer comes nearest, in a gap of 3.13 eV": [0.0, 1.82], "place": "4.8 Å into the 4H-SiC from interface 2", "new_bonds_angstrom": {"C36–H252": 1.11, "Si57–H252": 1.84}, "atoms_with_a_hole": [{"atom": "C36", "which": "bonded to the added H", "place": "3.8 Å into the 4H-SiC from interface 2", "bonds_angstrom": {"H252": 1.11, "Si35": 1.94, "Si25": 1.956, "Si45": 1.981}, "iao_charge": -1.03, "C 1s shift, eV": {"HSE06": 1.63, "r²SCAN": 1.64, "PBEsol": 1.49}, "parts_of_PBEsol's_shift_eV": {"initial_state": 1.46, "final_state": 0.03}, "change_eV": {"HSE06": 1.66, "r²SCAN": 1.68, "PBEsol": 1.53}, "parts_of_PBEsol's_change_eV": {"initial_state": 1.55, "final_state": -0.02}, "size_check_eV": 0.0}, {"atom": "Si71", "which": "4.5 Å from the defect's centre", "place": "6.8 Å into the 4H-SiC from interface 2", "bonds_angstrom": {"C90": 1.879, "C70": 1.881, "C72": 1.885, "C58": 1.912}, "iao_charge": 1.05, "Si 2p shift, eV": {"HSE06": 0.41, "r²SCAN": 0.4, "PBEsol": 0.37}, "parts_of_PBEsol's_shift_eV": {"initial_state": 0.39, "final_state": -0.02}, "change_eV": {"HSE06": 0.39, "r²SCAN": 0.38, "PBEsol": 0.35}, "parts_of_PBEsol's_change_eV": {"initial_state": 0.36, "final_state": -0.01}, "size_check_eV": 0.01}, {"atom": "Si25", "which": "3.0 Å from the defect's centre", "place": "2.2 Å into the 4H-SiC from interface 2", "bonds_angstrom": {"N4": 1.752, "C18": 1.853, "C26": 1.884, "C36": 1.956}, "iao_charge": 1.21, "Si 2p shift, eV": {"HSE06": 1.55, "r²SCAN": 1.52, "PBEsol": 1.38}, "parts_of_PBEsol's_shift_eV": {"initial_state": 1.23, "final_state": 0.15}, "change_eV": {"HSE06": 1.15, "r²SCAN": 1.11, "PBEsol": 1.01}, "parts_of_PBEsol's_change_eV": {"initial_state": 1.03, "final_state": -0.02}, "size_check_eV": 0.0}], "near_atoms_angstrom": {"H252": [0.0, 0.0, 0.0], "C36": [-0.49, 0.11, -0.99], "Si57": [-1.54, 0.83, 0.56], "Si45": [1.36, 0.81, -1.12], "C68": [-0.56, 0.16, 2.02], "C56": [2.12, 0.16, 0.46], "Si35": [-0.56, -1.83, -1.06], "Si77": [1.23, 0.79, 2.02], "Si67": [-0.56, -1.75, 2.03], "Si55": [2.12, -1.74, 0.49], "C54": [-1.45, -2.38, 0.49], "C42": [1.24, -2.37, -1.05], "Si25": [-1.41, 0.75, -2.59], "C58": [-1.44, 2.68, 0.46], "C46": [1.25, 2.68, -1.08], "C50": [-3.24, 0.14, 0.49], "C74": [1.22, -2.36, 2.02], "Si71": [-2.34, 3.31, 2.03]}, "PBEsol's initial-state changes of the near atoms' lines, with no hole, eV": {"C36 1s": 1.55, "Si57 2p": 0.98, "Si45 2p": 0.85, "C68 1s": 0.62, "C56 1s": 0.58, "Si35 2p": 0.59, "Si77 2p": 0.48, "Si67 2p": 0.41, "Si55 2p": 0.41, "C54 1s": 0.45, "C42 1s": 0.45, "Si25 2p": 1.03, "C58 1s": 0.53, "C46 1s": 0.51, "C50 1s": 0.5, "C74 1s": 0.37}}, {"charge": "−1", "net_spin_moment_mu_B": 0, "Fermi levels at which our DFT code's HSE06 has it lowest of the charges that stayed at the defect, in eV over the valence edge of 4H-SiC where that layer comes nearest, in a gap of 3.13 eV": [1.83, 3.13], "place": "6.8 Å into the 4H-SiC from interface 2", "new_bonds_angstrom": {"Si57–H252": 1.8, "Si69–H252": 1.83, "Si71–H252": 1.78, "Si89–H252": 1.82}, "atoms_with_a_hole": [{"atom": "C36", "which": "3.7 Å from the defect's centre", "place": "3.8 Å into the 4H-SiC from interface 2", "bonds_angstrom": {"Si25": 1.865, "Si45": 1.882, "Si35": 1.895, "Si57": 1.93}, "iao_charge": -1.08, "C 1s shift, eV": {"HSE06": -0.6, "r²SCAN": -0.59, "PBEsol": -0.56}, "parts_of_PBEsol's_shift_eV": {"initial_state": -0.57, "final_state": 0.01}, "change_eV": {"HSE06": -0.57, "r²SCAN": -0.56, "PBEsol": -0.52}, "parts_of_PBEsol's_change_eV": {"initial_state": -0.48, "final_state": -0.04}, "size_check_eV": 0.0}, {"atom": "Si71", "which": "bonded to the added H", "place": "6.8 Å into the 4H-SiC from interface 2", "bonds_angstrom": {"H252": 1.779, "C70": 1.894, "C90": 1.899, "C58": 1.906, "C72": 1.952}, "iao_charge": 1.05, "Si 2p shift, eV": {"HSE06": -0.54, "r²SCAN": -0.54, "PBEsol": -0.5}, "parts_of_PBEsol's_shift_eV": {"initial_state": -0.44, "final_state": -0.06}, "change_eV": {"HSE06": -0.57, "r²SCAN": -0.56, "PBEsol": -0.53}, "parts_of_PBEsol's_change_eV": {"initial_state": -0.47, "final_state": -0.06}, "size_check_eV": 0.0}, {"atom": "Si25", "which": "4.7 Å from the defect's centre", "place": "2.2 Å into the 4H-SiC from interface 2", "bonds_angstrom": {"N4": 1.785, "C36": 1.865, "C18": 1.871, "C26": 1.912}, "iao_charge": 1.16, "Si 2p shift, eV": {"HSE06": 0.0, "r²SCAN": 0.0, "PBEsol": -0.01}, "parts_of_PBEsol's_shift_eV": {"initial_state": -0.17, "final_state": 0.16}, "change_eV": {"HSE06": -0.41, "r²SCAN": -0.4, "PBEsol": -0.38}, "parts_of_PBEsol's_change_eV": {"initial_state": -0.38, "final_state": 0.0}, "size_check_eV": 0.01}], "near_atoms_angstrom": {"H252": [0.0, 0.0, 0.0], "Si71": [-0.01, 1.78, 0.0], "Si57": [0.85, -0.63, -1.46], "Si89": [0.85, -0.62, 1.48], "Si69": [-1.72, -0.63, 0.0], "C90": [0.9, 1.27, 1.58], "C58": [0.9, 1.27, -1.59], "C70": [-1.83, 1.26, 0.01], "C50": [-0.91, -1.32, -1.56], "C82": [-0.91, -1.31, 1.57], "C68": [1.82, -1.31, 0.01], "Si91": [2.66, 1.88, 1.54], "Si37": [-1.78, -0.67, -3.06], "Si59": [2.66, 1.87, -1.55], "Si101": [-1.78, -0.66, 3.07], "Si51": [-2.68, 1.87, -1.53], "Si39": [-0.01, 1.85, -3.1], "C36": [1.77, -1.27, -3.02], "Si25": [0.91, -0.7, -4.58]}, "PBEsol's initial-state changes of the near atoms' lines, with no hole, eV": {"Si71 2p": -0.47, "Si57 2p": -0.47, "Si89 2p": -0.45, "Si69 2p": -0.46, "C90 1s": -0.57, "C58 1s": -0.58, "C70 1s": -0.56, "C50 1s": -0.56, "C82 1s": -0.53, "C68 1s": -0.56, "Si91 2p": -0.4, "Si37 2p": -0.41, "Si59 2p": -0.41, "Si101 2p": -0.39, "Si51 2p": -0.4, "Si39 2p": -0.42}}], "agreement_of_the_functionals_on_the_changes": {"margin": 0.1, "all methods": {"on_each_atom's_sign": {"agree": 6, "disagree": 0}, "on_each_pair's_order": {"agree": 14, "disagree": 0, "too_close_to_tell": 1}}, "r²SCAN against HSE06": {"on_each_atom's_sign": {"agree": 6, "disagree": 0}, "on_each_pair's_order": {"agree": 14, "disagree": 0, "too_close_to_tell": 1}, "mean_difference": 0.0, "mean_absolute_difference_as_percent_of_the_mean_size": 2.1, "mean_absolute_difference_in_changes_between_atoms_as_percent_of_their_mean_size": 2.1}, "PBEsol against HSE06": {"on_each_atom's_sign": {"agree": 6, "disagree": 0}, "on_each_pair's_order": {"agree": 14, "disagree": 0, "too_close_to_tell": 1}, "mean_difference": -0.0317, "mean_absolute_difference_as_percent_of_the_mean_size": 9.1, "mean_absolute_difference_in_changes_between_atoms_as_percent_of_their_mean_size": 8.9}}, "median minutes for one hole on 32 CPUs, with each functional starting from the last one's orbitals": {"PBEsol": 2.3, "r²SCAN": 2.9, "HSE06": 13.5}, "run_times": ["single points of the ground state in VASP, in PBEsol, then r²SCAN, then HSE06, 3 runs (251 to 252 atoms): 1,039 to 1,943 s each on 32 vCPUs (AMD EPYC, Intel Xeon).", "single points with a core hole in VASP, in PBEsol, then r²SCAN, then HSE06, 14 runs (251 to 252 atoms): 838 to 1,457 s each on 32 vCPUs (AMD EPYC, Intel Xeon)."]}